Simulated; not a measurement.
{"formula": "Cd2(SO4)(OH)2", "space_group": "C2/c", "property": "point defect", "of": {"defect": "interstitial Li"}, "method": {"name": "r²SCAN supercell at one k-point, searched from several starting structures in PBEsol, corrected for its size, and set against HSE06's band edges", "program": "VASP 6.6.1, with our DFT code for the band edges and the permittivity, and pydefect 0.10.1 for the correction"}, "notes": ["Charges from +1 to −1 were calculated, in a supercell of 88 atoms whose images lie 10.1 Å apart. There, at one mean-value k-point, away from Γ, VASP relaxed seven defect structures with PBEsol, and then, with r²SCAN, the best at each charge that the defect held. A relaxation stops, often at its first step in the second functional, once it is predicted to gain under 4 meV more in the first or 8 meV in the second, and that gain is counted. One that runs out of steps may have up to 50 meV left. The size correction (after Kumagai and Oba) uses a static permittivity of 7.0 to 8.1 by axis.", "Only its likeliest places were calculated, so a lower one may have been missed. Only the nearest neighbours are listed, so longer bonds may be left out. HSE06 often makes so wide a gap too narrow, by a few tenths of an eV or, in the widest, by over 2 eV, so levels may lie further from one edge or both than is given, and one just inside the true gap may be missed. The edges' error also passes into the formation energies of charged states, and of those with a shallow or localised carrier.", "The remaining notes are on the crystal's structure and ground state.", "The gap in r²SCAN is typically 20 to 30% too narrow, by our tests."], "caution": "Some of these results are doubtful; see the notes after them.", "structure": {"cell": {"a": 11.602, "b": 7.753, "c": 6.485, "beta": 116.74}, "sites": [["Cd", "8f", 0.2487, 0.0974, 0.1866], ["H", "8f", 0.0904, 0.1398, 0.6931], ["S", "4e", 0, 0.3132, 0.25], ["O", "8f", 0.0417, 0.2056, 0.108], ["O", "8f", 0.1093, 0.4248, 0.4058], ["O", "8f", 0.1816, 0.1335, 0.7995]], "relaxed_in": "r²SCAN", "starting_structure": "a calculated one from the Materials Project"}, "values": {"host_band_gap_eV": 4.57, "stable_charges": [1, 0], "further_charges_may_be_stable": true, "transition_levels": [{"charges": "+1/0", "above_valence_band_eV": null, "below_conduction_band_eV": null}], "formation_energy_with_fermi_level_at_valence_band_top_eV": {"+1": -1.83, "0": null}, "formation_energy_with_fermi_level_in_mid_gap_eV": 0.46, "growth_for_these_energies": {"favours_the_defect": "most", "chemical_potentials_from_elements_at_0_K_eV": {"Li": -2.69}, "in_equilibrium_with": ["H₂ gas at 1000 K and 1 bar", "solid CdO from the Materials Project", "solid Li₂SO₄ from the Materials Project"]}, "unpaired_electrons": {"+1": 0, "0": 1}}, "ground_state": {"method": "r²SCAN", "program": "our DFT code", "energy_above_hull_meV_per_atom": 0, "magnetic_order": "none"}, "notes_on_the_results": {"notes": ["Aligned by the mean electrostatic potential, HSE06's valence-band top lies 0.79 eV below r²SCAN's, and its conduction-band bottom 0.43 eV above r²SCAN's, whose gap is 3.35 eV with the supercell's settings. Unless it is said below, a deep level stays put while those edges move, so its depth changes by that edge's shift.", "It isn't known whether the defect can turn negative.", "At a charge of +1, it has 3 O at 1.85 to 2.01 Å and 1 H at 2.17 Å. At a charge of 0 the defect has the localised electron. 41% of its orbital is on one Cd, with 14% in all on two O nearby. The Cd's 6 bonds to O, of 2.17 to 2.51 Å, lengthen by between 0.07 and 0.28 Å. The Cd moves 0.22 Å relative to those neighbours. Farther out, one Li at 2.78 Å moves most, by 0.41 Å.", "From its element at 0 K, whatever else that would form, it costs 2.69 eV less.", "The following capture's numbers are only for information, and aren't settled, since the energy of one of its two charges isn't. At a charge of 0 the defect can capture a hole from the valence-band top, which frees 4.34 eV. The atoms then move, by 4.5 amu^½ Å in mass-weighted distance, and give 1.13 eV to phonons, so the emission peaks at 3.22 eV. Of that relaxation, 0.38 eV is the correction for the cell's size, mostly for the ions' polarisation beyond it. The motion and its forces are only those within the cell. By the forces that set off that motion, the phonons' mean energy is 58 meV, and so the Huang–Rhys factor is 19. That makes the band 0.60 eV wide at half its height in the cold, and 0.67 eV at 300 K. The two states' parabolas cross 2.3 eV up, which is the classical barrier to capture without light. Any error in HSE06's gap passes into these energies.", "At a charge of 0 the electron is loosely trapped. In our tests such ones came out up to 1.1 eV deeper than in HSE06, so that charge's energy and levels aren't settled.", "These numbers aren't settled, and are only for information. With the Fermi level at the valence-band top, the formation energy came out at 2.52 eV at a charge of 0. A localised carrier's energy is from an orbital of the distorted cell without it, and moves with its band edge from r²SCAN to HSE06. Counted from the valence-band top, the runs put the level (+1/0) at 4.34 eV.", "H₂ and O₂ are taken as no richer than at 1000 K and 1 bar, and all else is at 0 K. With the Fermi level less than 1.83 eV above the valence-band top its energy is below zero, so it would form until it had pushed the Fermi level back."], "on_the_method": {"known_error": "This sort of defect wasn't checked systematically, but donors' levels deeper than 0.1 eV were 0.4 eV from measured ones on average, and anion vacancies' 0.6 eV; formation energies were 0.5 eV off for Schottky and Frenkel pairs, nearly all in halides, and a like calculation of neutral oxygen vacancies was 0.8 eV off."}}, "run_times": {"this_property": ["Our DFT code, r²SCAN single point (22 atoms, 36 k-points): 15 s on 4 vCPUs (Intel Xeon).", "Our DFT code, HSE06 single point with band energies (22 atoms, 3×3×3 k-mesh, bands at 1 k-point): 52 s on 16 vCPUs (AMD EPYC).", "Our DFT code, r²SCAN single point with band energies (22 atoms, 75 k-points, bands at 4 k-points): 21 s on 4 vCPUs (Intel Xeon).", "Our DFT code, r²SCAN DFPT Γ-point phonons, permittivity and Born charges with their ground state (22 atoms, 36 k-points, further k-points of its own for the field's response): 46 s on 16 vCPUs (AMD EPYC).", "pydefect, finite-size charge corrections, 12 runs: 2 to 4 s each on 4 vCPUs, summing to 36 s.", "Its runs, timed or not, include those on the perfect crystal, and any on an element, but not those behind its hull of competing phases."]}}